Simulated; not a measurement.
{"formula": "Ta2PdSe4S2", "space_group": "C2/m", "property": "Bader charges", "method": {"name": "r²SCAN+rVV10, with Bader's analysis of the density", "program": "our DFT code", "known_error": "In our tests on over 100 crystals, our DFT code's and VASP's mean charges of an element differed by 0.01 e in the median, and by about 0.3 e at most, in perchlorates, where our DFT code's match a calculation with all the electrons."}, "notes": ["Sites are numbered by element in the order of the structure's list, and are given only where an element's atoms differ by 0.05 e or more.", "A Bader charge is not an oxidation state: in a salt it's usually smaller, and in an alloy it also counts how the atoms share the space.", "Our own script averages the atoms' charges, and gives any maximum of the density on a bond between two like atoms of a non-metal or metalloid to those atoms.", "Electrons between the atoms, as in an electride, count as an atom's unless the density has a maximum there.", "The values leave out spin–orbit coupling."], "caution": "The crystal's structure or ground state is in some doubt; see the notes after the results.", "values": {"mean_charges_e": {"Pd": 0.2, "Ta": 1.89, "Se": -0.62, "S": -0.75}, "charges_of_unlike_sites_e": {"Se1": -0.55, "Se2": -0.7}, "mean_basin_volumes_Å3": {"Pd": 17.9, "Ta": 12.6, "Se": 25.4, "S": 23.2}}, "structure": {"cell": {"a": 12.397, "b": 3.335, "c": 10.189, "beta": 114.81}, "sites": [["Pd", "2a", 0, 0, 0], ["Ta", "4i", 0.3232, 0, 0.7139], ["Se", "4i", 0.0031, 0, 0.2431], ["Se", "4i", 0.3399, 0, 0.4543], ["S", "4i", 0.2066, 0, 0.125]], "relaxed_in": "r²SCAN+rVV10", "starting_structure": "a calculated one, made by putting other elements into a structure from the Materials Project or the Crystallography Open Database and relaxing it with the learned potential PET-OMat"}, "ground_state": {"method": "r²SCAN+rVV10", "program": "our DFT code", "energy_above_hull_meV_per_atom": 6, "magnetic_order": "none"}, "notes_on_the_results": {"notes": ["The remaining notes are on the crystal's structure and ground state.", "The crystal lies 6 meV per atom above another structure of this formula, one from OQMD in space group C2/m too but with its atoms arranged differently."]}, "run_times": {"this_property": ["Our DFT code, r²SCAN+rVV10 single point with Bader charges (9 atoms, 480 k-points): 21 s on 16 vCPUs (AMD EPYC)."]}}